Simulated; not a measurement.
{"formula": "Rb3(SeO4)2", "space_group": "C2", "property": "relaxed structure and formation energy", "method": {"name": "r²SCAN", "program": "dft", "known_error": "On oxides and halides in our tests, it missed measured formation enthalpies by 0.07 eV per atom and volumes by 1% on average. Its competing phases and elements may have used any of our builds. Put on one zero, their energies agreed within 0.13 meV per atom in nine of ten, but about one magnetic run in fifty ended in another state."}, "notes": ["The hull is built from a list of measured and predicted phases of these elements, in the same method. Most of those were relaxed by a learned potential and then loosely by DFT, which in a few left the potential's cell as it was.", "A label such as Rb1 counts that element's sites, in the structure's order.", "The formation energy is relative to bcc Rb, trigonal Se and O₂ molecules.", "Where the moments lie on non-metals, the gap in r²SCAN can be far narrower than a hybrid functional's.", "r²SCAN can choose the wrong magnetic order, or give one to a crystal that really has none."], "caution": "Some of these results are doubtful; see the notes after them.", "structure": {"cell": {"a": 10.67, "b": 6.144, "c": 7.902, "beta": 114.57}, "sites": [["Rb", "2a", 0, 0, 0], ["Rb", "4c", 0.2151, 0.9797, 0.6216], ["Se", "4c", 0.1014, 0.4861, 0.7654], ["O", "4c", 0.0062, 0.7055, 0.7135], ["O", "4c", -0.0021, 0.2708, 0.3514], ["O", "4c", 0.1536, 0.4134, 0.9832], ["O", "4c", 0.2295, 0.5046, 0.7035]], "relaxed_in": "r²SCAN", "before_relaxation": {"source": "a calculated one from the Materials Project", "space_group": "C2", "cell": {"a": 10.66, "b": 6.169, "c": 8.528, "beta": 116.25}, "sites": [["Rb", "2a", 0, 0, 0], ["Rb", "4c", 0.2051, 0.9948, 0.6141], ["Se", "4c", 0.0946, 0.4877, 0.7721], ["O", "4c", 0.0002, 0.7155, 0.721], ["O", "4c", 0.0106, 0.2711, 0.3054], ["O", "4c", 0.1768, 0.4579, 0.9911], ["O", "4c", 0.2143, 0.4936, 0.6949]]}}, "values": {"formation_energy_eV_per_atom": -1.277, "energy_above_hull_meV_per_atom": 69, "cohesive_energy_eV_per_atom": 3.59, "band_gap_eV": 1.07, "gap_is_direct": false, "least_direct_gap_eV": 1.11, "density_g_per_cm3": 3.82, "volume_Å3_per_atom": 18.12, "magnetic_order": "ferromagnetic", "kind_of_order_is_decided_in_this_method": false, "net_moment_μB_per_formula_unit": 1.0, "dimensions_of_bonding": 3, "is_polar": true, "nearest_neighbours_Å": {"Se–O": 1.63, "Rb–O": 2.86}, "neighbours": {"Rb1": "8 O at 2.86 to 3.24 Å [2 more O at 3.68 Å]", "Rb2": "10 O at 2.87 to 3.28 Å", "Se": "4 O (1 at 1.63, 2 at 1.64 and 1 at 1.71 Å) [SeO₄ tetrahedron, angles 103 to 113°]", "O1, O2 and O4": "1 Se at 1.63 to 1.71 Å and 4 Rb at 2.86 to 3.28 Å", "O3": "1 Se at 1.64 Å and 2 Rb at 2.87 and 3.06 Å"}, "shortest_distances_of_other_pairs_Å": {"Rb–Se": 3.62, "Rb–Rb": 3.86}, "lowest_mixture_of_other_formulas": [{"formula": "Rb2SeO4", "space_group": "Pnma", "share_of_atoms": 0.538, "formation_energy_eV_per_atom": -1.547, "structure_is_from": "the Materials Project"}, {"formula": "Rb2Se2O7", "space_group": "C2/c", "share_of_atoms": 0.423, "formation_energy_eV_per_atom": -1.21, "structure_is_from": "the Materials Project"}, {"formula": "O2", "space_group": "C2/m", "share_of_atoms": 0.038, "formation_energy_eV_per_atom": -0.028, "structure_is_from": "the Materials Project"}], "energy_above_that_mixture_meV_per_atom": 69}, "notes_on_the_results": {"notes": ["DFT reaches this structure both by itself and after a learned potential has taken the relaxation's first steps. No distortion of lower symmetry was looked for, except any that an order of spins or orbitals brings, so the crystal may be unstable against one.", "The lowest orders that were compared lie within 1 meV per magnetic atom of each other, so in this method the crystal would order only below about 10 K, if at all, unless other pairs of spins couple more strongly.", "The crystal's relaxation moved far from the starting structure.", "Another structure of this formula, one from the Materials Project in space group C2/m, lies 7 meV per atom below the crystal. That structure has a formation energy of −1.285 eV per atom and 18.1 Å³ per atom, and is listed with 13 atoms in its primitive cell. On its own mesh of k-points, that structure's gap is 1.4 eV in r²SCAN (a full calculation may find another magnetic order, and a gap that differs by about 1 eV).", "The magnetic order is undecided, since the lowest states are too close to rank with confidence.", "The band gap is indirect, from the zone-boundary point k = (0, 0, 0.5) to the zone-boundary point k = (1, 0, 0). Both edges of the gap belong to the minority spin. The least direct gap within one spin lies at the zone-boundary point k = (0, 0, 0.5). Here k is in the reciprocal axes of the conventional cell."]}, "run_times": {"relaxation_and_ground_state": ["The learned potential PET-MAD, first guess at the structure, which DFT may not use (13 atoms): 20 s on 4 vCPUs (AMD EPYC).", "r²SCAN single point, 15 runs: from 13 s (13 atoms, 30 k-points, light settings) to 71 s (26 atoms, 15 k-points, spin-polarised, light settings) on 4 vCPUs (Intel Xeon), summing to 9.5 min.", "r²SCAN single point, 9 runs (spin-polarised): from 11 s (26 atoms, 18 k-points, light settings) to 30 s (26 atoms, 90 k-points) on 16 vCPUs (Intel Xeon), summing to 2.7 min.", "r²SCAN relaxation, 6 runs (spin-polarised): from 10 s (13 atoms, 30 k-points, 2 steps) to 2.9 min (13 atoms, 180 k-points, 20 steps) on 16 vCPUs (Intel Xeon), summing to 9.0 min.", "r²SCAN single point (13 atoms, 30 k-points, spin-polarised, light settings): 67 s on 4 vCPUs (Intel Xeon).", "r²SCAN single point (26 atoms, 18 k-points, spin-polarised, light settings): 39 s on 16 vCPUs (Intel Xeon).", "r²SCAN single point with band energies, 3 runs (13 atoms, 180 k-points, spin-polarised): from 33 s (bands at 33 k-points) to 67 s (bands at 106 k-points) on 16 vCPUs (Intel Xeon), summing to 2.2 min.", "Together these used 4.6 vCPU-hours."]}}